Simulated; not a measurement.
{"property": "adsorption energy", "adsorbate": "NH2", "adsorbate_name": "amino radical", "adsorbate_formula": "H2N", "surface": "a free monolayer of h-BN", "series": ["Adsorption of NHx on a free monolayer of h-BN, changing the number of H", "Adsorption of the radicals CH3, NH2, OH and F on a free monolayer of h-BN, changing the element", "Adsorption of NH2 on layered materials, changing the material"], "definition": "The energy of the slab with one adsorbate, less those of the relaxed clean slab and the free adsorbate, so that a negative one means binding. It has no zero-point, thermal or spin–orbit term.", "method": "Plane-wave PAW DFT, with a dipole correction and Gaussian smearing of 0.01 eV, extrapolated to none. r²SCAN+rVV10 relaxed the slabs at a cutoff of 570 eV with the Γ point. rev-vdW-DF2, RPBE-D3, HSE06-D3 and ωB97M-V are self-consistent single points on those structures, at 510 eV (570 for ωB97M-V). D3 is the dftd3 library's, with zero damping for RPBE and Becke–Johnson damping for HSE06. The free adsorbate is in a box, at Γ. The DFT code's cutoffs are the middle of a smooth edge, and its single points have its search for lower electronic states. Its runs with the adsorbate are spin-polarised, with the total moment held.", "slab": "The sheet has the bulk crystal's lattice, and one atom is held so that it can't drift. Its cell has 25 B and 25 N, and one adsorbate on one side, which is 0.74 per nm².", "search": "The learned potential PET-MAD with D3 proposed poses from 80 starts and 24 further moves. DFT took a few steps in 7 trials, and went on to relax 3. The search was for the whole molecule, and didn't look for its reactions, whose products may lie much lower. Starts were put in contact, so a barrier may lie between the gas and a structure here.", "known_errors": "Against 9 measured energies of hydrocarbons, N₂ and CO on graphite or graphene, r²SCAN+rVV10 passed our check. It missed them by 0.01 eV on average (3% of their mean), and changes between like cases by 0.02 eV (7%). The other methods' errors in the energies were 6% in rev-vdW-DF2 and 6% in RPBE-D3. None of those adsorbates was a radical or a reactive fragment, so this case counts as unchecked. In 76 adsorptions of molecules on silicon and, less often, its oxide and nitride, mostly weak ones, the mean differences from our values corrected to CCSD(T) were 8% (0.05 eV) for r²SCAN+rVV10, 10% for rev-vdW-DF2, 12% for ωB97M-V, 15% for RPBE-D3 and 17% for HSE06-D3. In 70 random cases, two searches that were at least as thorough as this one differed by over 0.05 eV in five (by up to 1.2 eV, or about 50%), and in a sixth only one of them found a minimum with the molecule whole. So a lower structure is missed in a few per cent or more. In 25 cases, 1.3 to 2 times the area moved the energy by 0.02 eV on average (1%), and 0.19 at most. In 27 cases on nine crystalline faces, a slab half as thick again moved it by 0.01 eV on average (1%) and 0.08 at most, but on rutile TiO₂(110) the thickness moved it by up to 0.3 eV (12%).", "adsorption_energy_eV": {"r²SCAN+rVV10": -0.16, "rev-vdW-DF2": -0.16, "RPBE-D3": -0.15, "HSE06-D3": -0.13, "ωB97M-V": -0.15}, "agreement": "The 5 functionals agree on the sign. They span 0.03 eV, or 19% of r²SCAN+rVV10's value.", "in_r²SCAN+rVV10": {"geometry": {"about": "A bond here is a distance within 0.4 Å of the sum of two covalent radii, or 0.3 Å with H.", "binding": "No atom of it is within bonding distance of the surface, and it has no ordinary hydrogen bond.", "pair_that_comes_nearest_to_a_bond_ang": {"adsorbate N to surface B": 2.92}, "height_of_its_lowest_N_over_the_outermost_B_and_N_ang": 2.81, "its_most_changed_bonds_free_and_adsorbed_ang": {"N–H": [[1.026, 1.027], [1.026, 1.027]]}, "largest_move_in_the_slab_but_for_H_ang": {"N": 0.03}, "shortest_distance_to_its_periodic_images_ang": 11.03}, "parts_of_the_energy_eV": {"straining_the_slab": 0.0, "straining_the_adsorbate": 0.0, "joining_the_two_in_those_shapes": -0.16}, "rVV10's_term_within_the_whole_eV": -0.08, "bader_charges_e": {"net_on_the_adsorbate's_atoms": -0.02}, "dipole_of_the_free_adsorbate_debye": 1.77, "shift_of_the_vacuum_level_on_adsorption_eV": -0.01, "moments_muB": {"free_adsorbate": 1.0, "clean_slab": 0.0, "slab_with_the_adsorbate": 1.0, "of_which_on_the_adsorbate_by_hirshfeld": 0.94}, "vibrations": {"about": "Harmonic and unscaled. The slab is fixed. Modes against the surface are rough, and those under 100 cm⁻¹ aren't listed.", "free_per_cm": [3455, 3361, 1531], "adsorbed_per_cm": [3446, 3351, 1525, 320, 223, 101], "change_of_zero_point_energy_on_adsorption_eV": 0.05}, "other_relaxed_structures": [{"binding": "Its N is bonded to 1 B of the surface.", "closest_bonds": ["adsorbate N (which had bonds to 2 H) to surface B (which had bonds to 3 N), 1.62 Å"], "energy_from_the_same_zero_eV": -0.14}], "structure": {"about": "In Å, from the slab's nearest atom, with z along the outward normal.", "cell_ang": [[12.503, 0.0, 0.0], [-6.251, 10.828, 0.0], [0.0, 0.0, 17.0]], "adsorbate": ["N 0.71 -0.26 2.82", "H 1.22 -1.14 2.97", "H 1.47 0.44 2.77"], "nearest_atoms_of_the_slab": ["B 0.00 0.00 0.00", "N 1.25 -0.72 -0.02", "B 2.50 0.00 -0.01", "N 2.50 1.44 0.01", "B 1.25 -2.17 -0.01", "B 1.25 2.16 0.00", "N 0.00 1.44 -0.01", "N -1.25 -0.72 -0.02", "N 0.00 -2.89 0.00", "N 2.50 -2.89 0.00", "N 3.75 -0.72 0.00"]}}, "orbital_levels_from_the_vacuum_eV": {"about": "A thin slab's edges differ from a thick crystal's, and may be those of either face. An empty level within 1.2 eV of the vacuum is left out.", "r²SCAN+rVV10": {"clean_slab_over_the_whole_zone": {"highest_filled": -6.03}, "free_adsorbate": {"highest_filled": -7.51, "lowest_empty": -3.56}, "clean_slab_on_the_mesh": {"highest_filled": -6.44}, "with_the_adsorbate_on_the_mesh": {"highest_filled": -6.41, "lowest_empty": -3.55, "shares_of_those_on_the_adsorbate": [0.0, 0.93]}}, "HSE06": {"clean_slab_over_the_whole_zone": {"highest_filled": -6.57}, "free_adsorbate": {"highest_filled": -8.4, "lowest_empty": -3.23}, "clean_slab_on_the_mesh": {"highest_filled": -7.0}, "with_the_adsorbate_on_the_mesh": {"highest_filled": -6.97, "lowest_empty": -3.13, "shares_of_those_on_the_adsorbate": [0.0, 0.93]}}}, "runs_below": "They are those on the slab with its adsorbate, and any that ran out of memory. The references' had like inputs, and are left out with their warnings. The first steps were stopped after six on purpose, which the DFT code can call a failure.", "run_times": ["search for poses with the learned potential PET-MAD-S 1.6.0 and D3 (53 atoms): 283 s on 16 vCPUs (Intel Xeon).", "r²SCAN+rVV10 first steps from several poses in the DFT code, 2 runs (53 atoms): 96 to 174 s each on 8 vCPUs (AMD EPYC).", "r²SCAN+rVV10 relaxation, 3 runs (53 atoms): 81 to 210 s each on 8 vCPUs (AMD EPYC, Intel Xeon).", "r²SCAN+rVV10 forces at displaced structures, for vibrations, in the DFT code (53 atoms): 582 s on 8 vCPUs (Intel Xeon).", "r²SCAN+rVV10 single point, 2 runs (53 atoms): 74 to 129 s each on 8 vCPUs (AMD EPYC).", "rev-vdW-DF2 and RPBE single points (53 atoms): 41 s on 8 vCPUs (AMD EPYC).", "HSE06 single point (53 atoms): 171 s on 8 vCPUs (AMD EPYC).", "ωB97M-V single point (53 atoms): 586 s on 8 vCPUs (AMD EPYC)."]}